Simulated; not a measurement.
{"reaction": "Zr(OiPr)4 + H2O → Zr(OH)(OiPr)3 + iPrOH", "what": "Exchange of OiPr in tetraisopropoxozirconium with H2O, in the gas", "ligands": {"OiPr": "isopropoxo", "OH": "hydroxo"}, "about": "Each species is calculated as one uncharged molecule in vacuum, in its lowest form found, whatever its form in a real solid, liquid or vapour. Molecules are chosen to fill series, and some have never been made.", "series": ["Exchange of OiPr in M(OiPr)4 with H2O, in the gas", "Exchange of X in ZrX4 with H2O, in the gas", "Exchange of OiPr in Zr(OiPr)4 with a co-reactant, in the gas"], "method": {"program": "The DFT code, in Gaussian basis sets, with all electrons and scalar relativity (X2C).", "structures": "Shapes, conformers and spins were searched with the learned potential OrbMol-v2. The lowest few of each spin were then relaxed in PBE0-D3(BJ), which also gave the harmonic vibrations. That used x2c-TZVPPall on C and H, and the energies' basis on other atoms.", "energies": "Single points on those structures, each with a search for lower electronic states, in x2c-TZVPPall (quadruple zeta from K on) with added diffuse functions, and with no counterpoise correction. Open shells are unrestricted, and so is a singlet where that lowers it. Each species has the spin that is lowest in ωB97M-V, which is the main method. ωB97M(2) is a double hybrid.", "thermal_terms": "An ideal gas at 1 bar, of rigid rotors with PBE0-D3(BJ)'s unscaled harmonic vibrations. The entropy of modes under about 100 cm⁻¹ is damped by Grimme's formula. Only one conformer counts, so entropies and free energies of floppy molecules are rough. All the methods share these terms, and the spin–orbit shift.", "charges_and_bond_orders": "Intrinsic charges and spin populations come from the DFT code's own form of intrinsic atomic orbitals, and bond orders are Wiberg–Mayer indices in similar orbitals.", "spin_orbit_coupling": "Its shift is that of self-consistent two-component PBE0, in a triple-zeta basis with spin–orbit core potentials on heavy atoms. A light degenerate radical has its first-order lowering instead, and a free F, Cl or Br atom has its hydride's shift plus that lowering (an atom's from the DFT code's built-in PBE atom)."}, "check_against_measurements": "This reaction counts as unchecked, as the check had too few cases like it. On 30 measured exchange enthalpies (nearly all the mean, per ligand, of replacing all of a centre's halides, methyls or hydrides with HF or water), ωB97M-V is off by a mean of 5 kJ/mol (11%), and passes the marks that were set beforehand.", "check_of_the_search": "Of 139 random reactions that were searched again, with 2.5 times the effort and other random starts, 0 of 263 species and 2 of 32 saddles came out over 4 kJ/mol lower. The largest fall in a barrier was 41 kJ/mol (13%). The reaction enthalpies moved by a mean of 0.1 kJ/mol (0.04%). That leaves out 1 whose repeat hadn't ended.", "doubts": ["Some of these results are doubtful; see the notes after them."], "products_less_reactants": {"enthalpy_at_298_K_kJ_per_mol": {"ωB97M-V": 10.7, "PBE0-D3(BJ)": 13.3, "r²SCAN-D4": 12.3, "ωB97M(2)": 14.1}, "agreement": "The 4 values agree on its sign. They span 3 kJ/mol, or 32% of ωB97M-V's.", "its_parts_kJ_per_mol": {"ωB97M-V electronic energy": 11.5, "spin–orbit shift": 0.0, "PBE0-D3(BJ) zero-point energy": 1.6, "heating to 298 K": -2.4}, "PBE0-D3(BJ)_entropy_at_298_K_J_per_mol_K": 38, "ωB97M-V_Gibbs_energy_at_1_bar_kJ_per_mol": {"298 K": -1, "500 K": -10, "700 K": -19}, "D3(BJ)_dispersion's_part_of_PBE0's_value_kJ_per_mol": 5.1}, "barrier": {"path": "One step, in the reactant's spin, in which one molecule of the co-reactant binds to the centre, and passes a hydrogen to the leaving ligand's donor atom. No other mechanism was searched, and one may be faster. Any complex of the two reactants isn't calculated here. Where a Lewis acid meets a base such as NH3 or H2O, the barrier from their complex can be higher by 100 kJ/mol or more.", "search": "It's the lowest found in 48 tries with the learned potential OrbMol-v2, refined in PBE0-D3(BJ). Only the potential's own saddle, which lies close by, was followed downhill to both sides.", "check_against_measurements": "This kind of step is unchecked, as the check had no such case. A check on 9 measured activation energies (of β-hydride elimination from alkyls of B, Al and Ga, and of the decay of SiH4, Si2H6 and GeH4) missed its marks, as only 5 gave a saddle in PBE0. With ωB97M-V added for such saddles, 9 of the same cases give one, and ωB97M-V is off by a mean of 10 kJ/mol (6.3%), and most on Si2H6, whose saddle lies under its products. Its changes between like molecules are 83% off, and too few are clear for a verdict.", "notes": ["The saddle lies below the separate reactants, which first bind to each other.", "In enthalpy the saddle lies below the separate products, so parting those takes more than this barrier."], "from_the_separate_reactants_to_the_saddle_without_tunnelling": {"enthalpy_at_298_K_kJ_per_mol": {"ωB97M-V": -14.9, "PBE0-D3(BJ)": -15.8, "r²SCAN-D4": -23.5, "ωB97M(2)": -10.7}, "agreement": "The 4 values agree on its sign. They span 13 kJ/mol, or 86% of ωB97M-V's.", "its_parts_kJ_per_mol": {"ωB97M-V electronic energy": -8.9, "spin–orbit shift": 0.0, "PBE0-D3(BJ) zero-point energy": 1.2, "heating to 298 K": -7.2}, "PBE0-D3(BJ)_entropy_at_298_K_J_per_mol_K": -195, "ωB97M-V_Gibbs_energy_at_1_bar_kJ_per_mol": {"298 K": 43, "500 K": 83, "700 K": 122}, "D3(BJ)_dispersion's_part_of_PBE0's_value_kJ_per_mol": -21.6}, "saddle_in_PBE0-D3(BJ)": {"imaginary_wavenumber_cm⁻¹": 793, "breaking": [{"bond": "O–H", "length_Å": 1.213, "order": 0.4}, {"bond": "Zr–O", "length_Å": 2.198, "order": 0.43}], "forming": [{"bond": "O–H", "length_Å": 1.187, "order": 0.42}, {"bond": "Zr–O", "length_Å": 2.222, "order": 0.41}], "moving_hydrogen's_intrinsic_charge_e": 0.37, "centre's_intrinsic_charge_e": 1.61, "atoms_Å": "Zr 0.000 0.000 0.000; C -0.810 3.531 -2.040; C -1.547 2.210 -1.914; C -2.915 2.379 -1.277; O -0.780 1.315 -1.173; H -0.662 3.974 -1.052; H -1.373 4.236 -2.655; H 0.169 3.379 -2.497; H -1.683 1.792 -2.921; H -3.545 3.042 -1.872; H -3.414 1.412 -1.189; H -2.812 2.804 -0.276; C 3.229 1.690 -0.994; C 2.824 0.318 -1.501; C 2.422 0.350 -2.964; O 1.770 -0.187 -0.728; H 3.493 1.643 0.063; H 4.088 2.074 -1.549; H 2.400 2.392 -1.112; H 3.674 -0.366 -1.382; H 3.243 0.709 -3.588; H 2.142 -0.648 -3.306; H 1.565 1.014 -3.100; C -1.914 -1.259 -3.062; C -1.610 -2.239 -1.949; C -0.420 -3.121 -2.276; O -1.387 -1.534 -0.743; H -1.050 -0.619 -3.253; H -2.159 -1.791 -3.983; H -2.758 -0.622 -2.794; H -2.491 -2.876 -1.794; H 0.471 -2.508 -2.437; H -0.211 -3.813 -1.460; H -0.606 -3.702 -3.181; C -1.026 2.981 2.440; C 0.070 1.954 2.657; C 1.446 2.593 2.680; O 0.016 0.978 1.663; H -2.005 2.498 2.418; H -0.875 3.492 1.486; H -1.027 3.728 3.236; H -0.101 1.462 3.625; H 1.636 3.105 1.733; H 1.527 3.321 3.490; H 2.216 1.832 2.819; O -0.153 -1.907 1.129; H -0.947 -2.062 0.225; H -0.469 -1.945 2.031"}}, "rates": {"method": "Transition-state theory for this one path, with no tunnelling or recrossing, for a free precursor molecule in 100 Pa of the co-reactant. It's capped where the step or its reverse would outrun the collisions of hard spheres 5 Å across. Where the two bind by over about 90 kJ/mol, most of the precursor can be held as their complex, and reacts more slowly than this. It's the forward rate alone, in the high-pressure limit, so a small molecule at a reactor's pressure can be far slower, and a surface far faster. The rates aren't checked against measurements, and an error of 10 kJ/mol changes one 8-fold at 300 °C. The methods share their entropies, whose error can be tenfold too, and isn't in the spread.", "200 °C": {"log10_of_the_rate_per_s": {"ωB97M-V": 1.4, "PBE0-D3(BJ)": 1.5, "r²SCAN-D4": 2.4, "ωB97M(2)": 1.0}, "spread_across_methods_in_powers_of_ten": 1.4, "in_ωB97M-V": {"set_by": "the saddle", "ΔH_kJ_per_mol": -15, "log10_of_the_prefactor_of_exp(−ΔH/RT)_per_s": -0.2}}, "300 °C": {"log10_of_the_rate_per_s": {"ωB97M-V": 1.2, "PBE0-D3(BJ)": 1.3, "r²SCAN-D4": 2.0, "ωB97M(2)": 0.9}, "spread_across_methods_in_powers_of_ten": 1.2, "in_ωB97M-V": {"set_by": "the saddle", "ΔH_kJ_per_mol": -14, "log10_of_the_prefactor_of_exp(−ΔH/RT)_per_s": -0.1}}, "400 °C": {"log10_of_the_rate_per_s": {"ωB97M-V": 1.1, "PBE0-D3(BJ)": 1.2, "r²SCAN-D4": 1.8, "ωB97M(2)": 0.8}, "spread_across_methods_in_powers_of_ten": 1.0, "in_ωB97M-V": {"set_by": "the saddle", "ΔH_kJ_per_mol": -14, "log10_of_the_prefactor_of_exp(−ΔH/RT)_per_s": 0.0}}}, "species": [{"species": "Zr(OiPr)4", "name": "tetraisopropoxozirconium", "formula": "C12H28O4Zr", "spin": "singlet", "starts_relaxed": {"by the learned potential": 48, "by DFT, until clearly higher": 2}, "in_PBE0-D3(BJ)": {"bonds_to_the_centre": [{"ligand": "OiPr", "count": 4, "distances_Å": {"Zr–O": 1.925}, "bond_order": 0.96, "relaxed_force_constant_N_per_m": 365, "ligand's_intrinsic_charge_e": -0.4}], "angles_degrees": {"O–Zr–O": [109, 110]}, "centre's_charge_e": {"intrinsic": 1.58, "Bader": 2.64}, "dipole_moment_D": 0.3, "highest_filled_level_eV": -7.37, "orbital_gap_eV": 7.09, "zero_point_energy_kJ_per_mol": 1026.6, "entropy_at_298_K_J_per_mol_K": 734, "strongest_harmonic_infrared_bands_[cm⁻¹,km/mol]": [[561, 245], [1048, 629], [1181, 274], [1203, 1596], [3125, 256]], "atoms_Å": "Zr 0.000 0.000 0.000; C -1.900 3.498 -0.674; C -1.552 2.406 -1.668; C -2.788 1.805 -2.311; O -0.813 1.406 -1.033; H -2.528 3.093 0.123; H -2.440 4.312 -1.161; H -0.994 3.905 -0.222; H -0.922 2.839 -2.457; H -3.352 2.564 -2.856; H -2.509 1.013 -3.007; H -3.437 1.375 -1.545; C 4.011 -0.273 0.479; C 3.213 -0.122 -0.803; C 3.539 1.171 -1.526; O 1.848 -0.177 -0.520; H 3.752 -1.206 0.982; H 5.083 -0.277 0.273; H 3.791 0.555 1.157; H 3.454 -0.964 -1.466; H 4.594 1.208 -1.804; H 2.938 1.264 -2.432; H 3.321 2.026 -0.881; C -2.673 -2.506 -1.709; C -1.609 -2.823 -0.675; C -0.616 -3.854 -1.178; O -0.938 -1.655 -0.312; H -2.209 -2.116 -2.618; H -3.244 -3.400 -1.969; H -3.364 -1.753 -1.327; H -2.102 -3.222 0.223; H -0.115 -3.485 -2.076; H 0.143 -4.053 -0.420; H -1.117 -4.793 -1.421; C -1.173 2.057 3.278; C -0.121 0.969 3.166; C 1.261 1.472 3.538; O -0.106 0.455 1.869; H -2.154 1.669 2.999; H -0.928 2.885 2.608; H -1.230 2.442 4.298; H -0.391 0.151 3.849; H 1.549 2.295 2.879; H 1.283 1.831 4.569; H 1.998 0.674 3.432"}}, {"species": "H2O", "name": "water", "formula": "H2O", "smiles": "O", "spin": "singlet"}, {"species": "Zr(OH)(OiPr)3", "name": "hydroxotriisopropoxozirconium", "formula": "C9H22O4Zr", "spin": "singlet", "starts_relaxed": {"by the learned potential": 64, "by DFT, until clearly higher": 2}, "in_PBE0-D3(BJ)": {"bonds_to_the_centre": [{"ligand": "OH", "count": 1, "distances_Å": {"Zr–O": 1.939}, "bond_order": 0.93, "relaxed_force_constant_N_per_m": 193, "ligand's_intrinsic_charge_e": -0.44}, {"ligand": "OiPr", "count": 3, "distances_Å": {"Zr–O": 1.923}, "bond_order": 0.97, "relaxed_force_constant_N_per_m": 356, "ligand's_intrinsic_charge_e": -0.39}], "angles_degrees": {"O–Zr–O": [108, 109, 110, 111]}, "centre's_charge_e": {"intrinsic": 1.61, "Bader": 2.66}, "dipole_moment_D": 0.74, "highest_filled_level_eV": -7.46, "orbital_gap_eV": 7.18, "zero_point_energy_kJ_per_mol": 801.0, "entropy_at_298_K_J_per_mol_K": 657, "strongest_harmonic_infrared_bands_[cm⁻¹,km/mol]": [[677, 269], [1047, 336], [1181, 262], [1200, 753], [4036, 220]], "atoms_Å": "Zr 0.000 0.000 0.000; O -0.437 1.625 -0.964; H -0.824 2.361 -1.423; C -0.987 -1.649 3.470; C -1.253 -0.216 3.047; C -0.541 0.782 3.940; O -0.859 -0.031 1.720; H -1.335 -1.828 4.489; H 0.086 -1.856 3.431; H -1.496 -2.345 2.802; H -2.335 -0.030 3.105; H 0.538 0.614 3.903; H -0.742 1.802 3.608; H -0.872 0.684 4.976; C 3.610 -1.758 0.100; C 3.223 -0.387 0.622; C 3.396 -0.280 2.125; O 1.900 -0.103 0.276; H 2.994 -2.526 0.573; H 3.458 -1.812 -0.979; H 4.658 -1.976 0.314; H 3.864 0.365 0.141; H 4.435 -0.452 2.413; H 2.771 -1.023 2.627; H 3.099 0.710 2.474; C -1.345 -3.725 -0.362; C -0.847 -2.829 -1.481; C 0.381 -3.401 -2.164; O -0.562 -1.557 -0.980; H -2.218 -3.283 0.120; H -1.622 -4.710 -0.744; H -0.564 -3.853 0.391; H -1.646 -2.724 -2.228; H 0.164 -4.376 -2.604; H 0.723 -2.733 -2.955; H 1.191 -3.520 -1.441"}}, {"species": "iPrOH", "name": "isopropanol", "formula": "C3H8O", "smiles": "CC(C)O", "spin": "singlet"}], "notes_on_the_results": {"doubts": ["In PBE0-D3(BJ), Zr(OH)(OiPr)3 keeps 2 stray imaginary modes, of up to 65i cm⁻¹, which pushing the atoms that way didn't remove."]}, "run_times": ["search over shapes, conformers and spins, with the learned potential OrbMol-v2, 4 runs (3 to 45 atoms): 13 to 540 s each on 4 vCPUs (AMD EPYC).", "PBE0-D3(BJ) relaxations and vibrations, in the DFT code, 2 runs (36 to 45 atoms): 788 to 1,026 s each on 16 vCPUs (AMD EPYC).", "single points in four functionals, with PBE0's charges and bond orders, in the DFT code, 2 runs (36 to 45 atoms): 327 to 390 s each on 16 vCPUs (AMD EPYC).", "PBE0-D3(BJ) relaxations and vibrations, in the DFT code, 2 runs (3 to 12 atoms): 7 to 21 s each on 4 vCPUs (AMD EPYC).", "single points in four functionals, with PBE0's charges and bond orders, in the DFT code, 2 runs (3 to 12 atoms): 13 to 40 s each on 4 vCPUs (AMD EPYC).", "PBE0 single points without and with spin–orbit coupling, in the DFT code, 3 runs (36 to 48 atoms): 36 to 58 s each on 16 vCPUs (AMD EPYC).", "PBE0 single points without and with spin–orbit coupling, in the DFT code, 2 runs (3 to 12 atoms): 3 to 5 s each on 4 vCPUs (AMD EPYC).", "search for the saddle point, with the learned potential OrbMol-v2 (48 atoms): 2,627 s on 4 vCPUs (AMD EPYC).", "PBE0-D3(BJ) saddle search and vibrations, in the DFT code (48 atoms): 369 s on 32 vCPUs (AMD EPYC).", "single points in four functionals, with PBE0's charges and bond orders, in the DFT code (48 atoms): 261 s on 32 vCPUs (AMD EPYC)."]}